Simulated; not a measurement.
{"material": "amorphous Ta₀.₆B₀.₄O₂.₁ on GaN", "family": "amorphous insulators on GaN and silicon carbide", "design": {"channel": "GaN", "host": "Ta", "guest": "B", "share": 0.4, "nitrogen": 0}, "what": "one periodic stack of amorphous Ta₀.₆B₀.₄O₂.₁ and GaN(0001), with two interfaces", "formula": "Ga120Ta22B14H18N120O85", "method": "Quenched from the melt with the learned potential PET-MAD, and partly relaxed in r²SCAN with the channel's inner planes held. The barriers use this stack's line-up, HSE06 edges for the channel, and dielectric-dependent PBE0 edges for the vibrating glass. The channel is two mirrored halves, whose backs are capped with hydrogen and face each other across a gap.", "check_against_measurements": {"summary": "Barriers for holes were compared with 18 photoemission values from three groups, mostly of simple oxides on GaN. A change of insulator within one group's values was 0.63 eV off, against 1.03 eV for predicting no change, but among the metal oxides alone it was hardly better than predicting no change. Barriers for electrons failed the same check (1.6 eV off, no better than no change), and oxynitrides, the interface's own dipole and the other properties are unchecked.", "properties": {"barrier for holes": {"bar": "missed, with an error in a change of 0.63 eV, where 0.5 was allowed and predicting no change gives 1.03", "least_change_taken_as_resolved": "0.65 eV"}}, "failed": {"barrier for electrons": "an error in a change of 1.63 eV, against a bar of 0.50 and 1.60 for predicting no change"}}, "known_limit": "Against 12 measured cases on GaN and SiC, ten of this method's conduction edges were within about 0.8 eV, as often high as low. MgO's was about 3 eV too low, and that of an oxide of Al and Ti 1.5 eV too high. So a change in the barrier for electrons between insulators was no better than predicting none.", "caveats": ["By our own rule, a cell is partly crystallised if its cations' strongest Bragg peak is over half a perfect crystal's. Glassy ones have 0.15 to 0.4 of it, and some lie between.", "The hybrid's gaps of these glasses can miss those of real films by about 2 eV either way. Silica's is 9.9 eV against a measured 8.9 (Afanas'ev and Stesmans, 2000), and MgO's barriers on GaN are 2.3 eV for holes and 0.1 for electrons, against a measured 1.2 and 2.8 (Supardan and colleagues, 2019)."], "against_photoemission": "This very pair wasn't compared. In the check's Ta₂O₅ on GaN, the insulator's conduction edge over the channel's valence edge is 0.78 eV above one group's measured value, and the barrier for holes is 0.44 eV above one group's measured value. This design may miss by another amount.", "quench_ps": 13.8, "partly_crystallised": false, "strongest_bragg_peak_of_the_cations": 0.226, "barriers_ev": {"electrons": 1.414, "holes": 1.88}, "r2scan_gap_at_one_k_point_ev": 2.276, "largest_force_left_ev_angstrom": 0.058, "structure_from_learned_potential": {"lattice_angstrom": [[9.567, 5.524, 0.0], [-9.567, 5.524, 0.0], [0.0, 0.0, 48.374]], "sites_fractional": [["Ga", 0.9963, 0.4966, 0.5799], ["Ga", 0.1646, 0.8314, 0.5799], ["Ga", 0.9967, 0.9964, 0.5786], ["Ga", 0.1634, 0.3315, 0.5782], ["Ga", 0.3253, 0.6682, 0.5793], ["Ga", 0.3266, 0.1619, 0.5784], ["Ga", 0.493, 0.4966, 0.5792], ["Ga", 0.6608, 0.8348, 0.5831], ["Ga", 0.4963, 0.9993, 0.5789], ["Ga", 0.6587, 0.3271, 0.5795], ["Ga", 0.8293, 0.6627, 0.5838], ["Ga", 0.8292, 0.167, 0.5788], ["N", 0.1581, 0.664, 0.5655], ["N", 0.3293, 0.9982, 0.5659], ["N", 0.1622, 0.1644, 0.5658], ["N", 0.3301, 0.5027, 0.5666], ["N", 0.496, 0.8306, 0.5666], ["N", 0.4938, 0.3305, 0.5659], ["N", 0.6641, 0.6671, 0.5695], ["N", 0.8297, 0.9974, 0.5674], ["N", 0.6628, 0.166, 0.5654], ["N", 0.8272, 0.497, 0.5684], ["N", 0.994, 0.826, 0.5675], ["N", 0.9961, 0.3307, 0.5658], ["Ga", 0.1656, 0.6664, 0.526], ["Ga", 0.333, 0.9996, 0.526], ["Ga", 0.1663, 0.1664, 0.5258], ["Ga", 0.3333, 0.5009, 0.5263], ["Ga", 0.5001, 0.8328, 0.5266], ["Ga", 0.4994, 0.3329, 0.526], ["Ga", 0.6672, 0.6676, 0.5278], ["Ga", 0.8324, 0.9993, 0.5268], ["Ga", 0.6661, 0.1668, 0.5259], ["Ga", 0.8327, 0.5001, 0.5273], ["Ga", 0.9991, 0.8312, 0.5269], ["Ga", 0.9992, 0.3331, 0.526], ["N", 0.0, 0.5, 0.5131], ["N", 0.1667, 0.8333, 0.5131], ["N", 0.0, 0.0, 0.5131], ["N", 0.1667, 0.3333, 0.5131], ["N", 0.3333, 0.6667, 0.5131], ["N", 0.3333, 0.1667, 0.5131], ["N", 0.5, 0.5, 0.5131], ["N", 0.6667, 0.8333, 0.5131], ["N", 0.5, 0.0, 0.5131], ["N", 0.6667, 0.3333, 0.5131], ["N", 0.8333, 0.6667, 0.5131], ["N", 0.8333, 0.1667, 0.5131], ["Ga", 0.0, 0.5, 0.4726], ["Ga", 0.1667, 0.8333, 0.4726], ["Ga", 0.0, 0.0, 0.4726], ["Ga", 0.1667, 0.3333, 0.4726], ["Ga", 0.3333, 0.6667, 0.4726], ["Ga", 0.3333, 0.1667, 0.4726], ["Ga", 0.5, 0.5, 0.4726], ["Ga", 0.6667, 0.8333, 0.4726], ["Ga", 0.5, 0.0, 0.4726], ["Ga", 0.6667, 0.3333, 0.4726], ["Ga", 0.8333, 0.6667, 0.4726], ["Ga", 0.8333, 0.1667, 0.4726], ["N", 0.1667, 0.6667, 0.4594], ["N", 0.3333, 1.0, 0.4594], ["N", 0.1667, 0.1667, 0.4594], ["N", 0.3333, 0.5, 0.4594], ["N", 0.5, 0.8333, 0.4594], ["N", 0.5, 0.3333, 0.4594], ["N", 0.6667, 0.6667, 0.4594], ["N", 0.8333, 1.0, 0.4594], ["N", 0.6667, 0.1667, 0.4594], ["N", 0.8333, 0.5, 0.4594], ["N", 0.0, 0.8333, 0.4594], ["N", 1.0, 0.3333, 0.4594], ["Ga", 0.1667, 0.6667, 0.4189], ["Ga", 0.3333, 1.0, 0.4189], ["Ga", 0.1667, 0.1667, 0.4189], ["Ga", 0.3333, 0.5, 0.4189], ["Ga", 0.5, 0.8333, 0.4189], ["Ga", 0.5, 0.3333, 0.4189], ["Ga", 0.6667, 0.6667, 0.4189], ["Ga", 0.8333, 1.0, 0.4189], ["Ga", 0.6667, 0.1667, 0.4189], ["Ga", 0.8333, 0.5, 0.4189], ["Ga", 0.0, 0.8333, 0.4189], ["Ga", 1.0, 0.3333, 0.4189], ["N", 0.0, 0.5, 0.4057], ["N", 0.1667, 0.8333, 0.4057], ["N", 0.0, 0.0, 0.4057], ["N", 0.1667, 0.3333, 0.4057], ["N", 0.3333, 0.6667, 0.4057], ["N", 0.3333, 0.1667, 0.4057], ["N", 0.5, 0.5, 0.4057], ["N", 0.6667, 0.8333, 0.4057], ["N", 0.5, 0.0, 0.4057], ["N", 0.6667, 0.3333, 0.4057], ["N", 0.8333, 0.6667, 0.4057], ["N", 0.8333, 0.1667, 0.4057], ["Ga", 0.0, 0.5, 0.3653], ["Ga", 0.1667, 0.8333, 0.3653], ["Ga", 0.0, 0.0, 0.3653], ["Ga", 0.1667, 0.3333, 0.3653], ["Ga", 0.3333, 0.6667, 0.3653], ["Ga", 0.3333, 0.1667, 0.3653], ["Ga", 0.5, 0.5, 0.3653], ["Ga", 0.6667, 0.8333, 0.3653], ["Ga", 0.5, 0.0, 0.3653], ["Ga", 0.6667, 0.3333, 0.3653], ["Ga", 0.8333, 0.6667, 0.3653], ["Ga", 0.8333, 0.1667, 0.3653], ["N", 0.1667, 0.6667, 0.352], ["N", 0.3333, 1.0, 0.352], ["N", 0.1667, 0.1667, 0.352], ["N", 0.3333, 0.5, 0.352], ["N", 0.5, 0.8333, 0.352], ["N", 0.5, 0.3333, 0.352], ["N", 0.6667, 0.6667, 0.352], ["N", 0.8333, 1.0, 0.352], ["N", 0.6667, 0.1667, 0.352], ["N", 0.8333, 0.5, 0.352], ["N", 0.0, 0.8333, 0.352], ["N", 1.0, 0.3333, 0.352], ["H", 0.3333, 1.0, 0.3309], ["H", 0.1667, 0.1667, 0.3309], ["H", 0.3333, 0.5, 0.3309], ["H", 0.5, 0.8333, 0.3309], ["H", 0.6667, 0.6667, 0.3309], ["H", 0.6667, 0.1667, 0.3309], ["H", 0.8333, 0.5, 0.3309], ["H", 0.0, 0.8333, 0.3309], ["H", 1.0, 0.3333, 0.3309], ["Ga", 0.0046, 0.5051, 0.9982], ["Ga", 0.1672, 0.8327, 0.0012], ["Ga", 0.9925, 0.9976, 0.9993], ["Ga", 0.1661, 0.3343, 0.0017], ["Ga", 0.3361, 0.6674, 0.0034], ["Ga", 0.3317, 0.1654, 0.9993], ["Ga", 0.4978, 0.4957, 1.0], ["Ga", 0.6619, 0.8318, 0.0014], ["Ga", 0.499, 0.0018, 0.0019], ["Ga", 0.6621, 0.3345, 0.9992], ["Ga", 0.8317, 0.6655, 0.9987], ["Ga", 0.8333, 0.1702, 0.9997], ["N", 0.1681, 0.6674, 0.014], ["N", 0.3315, 0.0009, 0.0145], ["N", 0.162, 0.1622, 0.0122], ["N", 0.3338, 0.4971, 0.0143], ["N", 0.502, 0.8376, 0.015], ["N", 0.4953, 0.3295, 0.0141], ["N", 0.6658, 0.6658, 0.0128], ["N", 0.8286, 0.0008, 0.0132], ["N", 0.6676, 0.1707, 0.0127], ["N", 0.8343, 0.5012, 0.0116], ["N", 0.9973, 0.8325, 0.0123], ["N", 0.9989, 0.3373, 0.0133], ["Ga", 0.1662, 0.6664, 0.054], ["Ga", 0.3331, 0.0006, 0.054], ["Ga", 0.1665, 0.1656, 0.0532], ["Ga", 0.3339, 0.499, 0.0541], ["Ga", 0.5008, 0.8344, 0.0546], ["Ga", 0.4993, 0.3324, 0.0537], ["Ga", 0.6666, 0.6661, 0.0534], ["Ga", 0.8329, 0.0005, 0.0536], ["Ga", 0.6673, 0.1678, 0.0533], ["Ga", 0.8338, 0.5002, 0.0527], ["Ga", 0.9994, 0.8332, 0.0531], ["Ga", 0.9997, 0.3345, 0.0534], ["N", 0.0, 0.5, 0.0669], ["N", 0.1667, 0.8333, 0.0669], ["N", 0.0, 0.0, 0.0669], ["N", 0.1667, 0.3333, 0.0669], ["N", 0.3333, 0.6667, 0.0669], ["N", 0.3333, 0.1667, 0.0669], ["N", 0.5, 0.5, 0.0669], ["N", 0.6667, 0.8333, 0.0669], ["N", 0.5, 0.0, 0.0669], ["N", 0.6667, 0.3333, 0.0669], ["N", 0.8333, 0.6667, 0.0669], ["N", 0.8333, 0.1667, 0.0669], ["Ga", 0.0, 0.5, 0.1074], ["Ga", 0.1667, 0.8333, 0.1074], ["Ga", 0.0, 0.0, 0.1074], ["Ga", 0.1667, 0.3333, 0.1074], ["Ga", 0.3333, 0.6667, 0.1074], ["Ga", 0.3333, 0.1667, 0.1074], ["Ga", 0.5, 0.5, 0.1074], ["Ga", 0.6667, 0.8333, 0.1074], ["Ga", 0.5, 0.0, 0.1074], ["Ga", 0.6667, 0.3333, 0.1074], ["Ga", 0.8333, 0.6667, 0.1074], ["Ga", 0.8333, 0.1667, 0.1074], ["N", 0.1667, 0.6667, 0.1206], ["N", 0.3333, 1.0, 0.1206], ["N", 0.1667, 0.1667, 0.1206], ["N", 0.3333, 0.5, 0.1206], ["N", 0.5, 0.8333, 0.1206], ["N", 0.5, 0.3333, 0.1206], ["N", 0.6667, 0.6667, 0.1206], ["N", 0.8333, 1.0, 0.1206], ["N", 0.6667, 0.1667, 0.1206], ["N", 0.8333, 0.5, 0.1206], ["N", 0.0, 0.8333, 0.1206], ["N", 1.0, 0.3333, 0.1206], ["Ga", 0.1667, 0.6667, 0.1611], ["Ga", 0.3333, 1.0, 0.1611], ["Ga", 0.1667, 0.1667, 0.1611], ["Ga", 0.3333, 0.5, 0.1611], ["Ga", 0.5, 0.8333, 0.1611], ["Ga", 0.5, 0.3333, 0.1611], ["Ga", 0.6667, 0.6667, 0.1611], ["Ga", 0.8333, 1.0, 0.1611], ["Ga", 0.6667, 0.1667, 0.1611], ["Ga", 0.8333, 0.5, 0.1611], ["Ga", 0.0, 0.8333, 0.1611], ["Ga", 1.0, 0.3333, 0.1611], ["N", 0.0, 0.5, 0.1743], ["N", 0.1667, 0.8333, 0.1743], ["N", 0.0, 0.0, 0.1743], ["N", 0.1667, 0.3333, 0.1743], ["N", 0.3333, 0.6667, 0.1743], ["N", 0.3333, 0.1667, 0.1743], ["N", 0.5, 0.5, 0.1743], ["N", 0.6667, 0.8333, 0.1743], ["N", 0.5, 0.0, 0.1743], ["N", 0.6667, 0.3333, 0.1743], ["N", 0.8333, 0.6667, 0.1743], ["N", 0.8333, 0.1667, 0.1743], ["Ga", 0.0, 0.5, 0.2148], ["Ga", 0.1667, 0.8333, 0.2148], ["Ga", 0.0, 0.0, 0.2148], ["Ga", 0.1667, 0.3333, 0.2148], ["Ga", 0.3333, 0.6667, 0.2148], ["Ga", 0.3333, 0.1667, 0.2148], ["Ga", 0.5, 0.5, 0.2148], ["Ga", 0.6667, 0.8333, 0.2148], ["Ga", 0.5, 0.0, 0.2148], ["Ga", 0.6667, 0.3333, 0.2148], ["Ga", 0.8333, 0.6667, 0.2148], ["Ga", 0.8333, 0.1667, 0.2148], ["N", 0.1667, 0.6667, 0.228], ["N", 0.3333, 1.0, 0.228], ["N", 0.1667, 0.1667, 0.228], ["N", 0.3333, 0.5, 0.228], ["N", 0.5, 0.8333, 0.228], ["N", 0.5, 0.3333, 0.228], ["N", 0.6667, 0.6667, 0.228], ["N", 0.8333, 1.0, 0.228], ["N", 0.6667, 0.1667, 0.228], ["N", 0.8333, 0.5, 0.228], ["N", 0.0, 0.8333, 0.228], ["N", 1.0, 0.3333, 0.228], ["H", 0.3333, 1.0, 0.2491], ["H", 0.1667, 0.1667, 0.2491], ["H", 0.3333, 0.5, 0.2491], ["H", 0.5, 0.8333, 0.2491], ["H", 0.6667, 0.6667, 0.2491], ["H", 0.6667, 0.1667, 0.2491], ["H", 0.8333, 0.5, 0.2491], ["H", 0.0, 0.8333, 0.2491], ["H", 1.0, 0.3333, 0.2491], ["B", 0.5601, 0.3961, 0.9512], ["Ta", 0.9078, 0.5435, 0.8653], ["O", 0.01, 0.4576, 0.7852], ["O", 0.0598, 0.7598, 0.7098], ["B", 0.4893, 0.7358, 0.9518], ["Ta", 0.1258, 0.4461, 0.6398], ["O", 0.31, 0.9325, 0.8553], ["O", 0.2579, 0.7075, 0.7115], ["O", 0.4803, 0.9959, 0.9642], ["Ta", 0.8512, 0.3904, 0.7652], ["O", 0.9006, 0.489, 0.7328], ["Ta", 0.3342, 0.9917, 0.9447], ["O", 0.4339, 0.3342, 0.7981], ["O", 0.7879, 0.5425, 0.8927], ["O", 0.6697, 0.9476, 0.8929], ["O", 0.6019, 0.6362, 0.7167], ["O", 0.6099, 0.0241, 0.712], ["O", 0.3772, 0.6703, 0.9675], ["Ta", 0.099, 0.0491, 0.8953], ["O", 0.2794, 0.157, 0.8721], ["B", 0.5586, 0.0898, 0.6944], ["O", 0.3866, 0.5184, 0.8384], ["O", 0.1434, 0.3244, 0.9644], ["O", 0.927, 0.9695, 0.9622], ["O", 0.7224, 0.8825, 0.7142], ["O", 0.5888, 0.0979, 0.6671], ["O", 0.9224, 0.8964, 0.9084], ["O", 0.3363, 0.2026, 0.6666], ["O", 0.8192, 0.0577, 0.6647], ["Ta", 0.8076, 0.8177, 0.9401], ["O", 0.031, 0.9855, 0.6156], ["O", 0.3271, 0.8212, 0.6551], ["O", 0.512, 0.0022, 0.616], ["O", 0.1468, 0.6695, 0.9177], ["B", 0.6291, 0.9173, 0.7036], ["O", 0.8088, 0.5094, 0.8331], ["O", 0.6391, 0.3469, 0.9621], ["O", 0.2053, 0.8493, 0.6175], ["O", 0.2345, 0.0792, 0.8113], ["Ta", 0.5934, 0.5035, 0.8938], ["O", 0.0849, 0.874, 0.6664], ["O", 0.2058, 0.2775, 0.7127], ["Ta", 0.0558, 0.5831, 0.705], ["O", 0.8021, 0.1664, 0.6162], ["O", 0.6338, 0.8022, 0.961], ["Ta", 0.5312, 0.7584, 0.8882], ["O", 0.0674, 0.7166, 0.8667], ["O", 0.9975, 0.264, 0.8211], ["O", 0.3136, 0.1638, 0.7504], ["O", 0.1805, 0.0087, 0.7064], ["Ta", 0.7915, 0.612, 0.6606], ["B", 0.4775, 0.515, 0.7145], ["B", 0.7004, 0.7553, 0.7043], ["O", 0.2206, 0.3679, 0.776], ["O", 0.6053, 0.5836, 0.8164], ["B", 0.1078, 0.8794, 0.695], ["O", 0.8546, 0.1868, 0.9616], ["O", 0.0374, 0.5615, 0.9618], ["O", 0.0481, 0.1149, 0.7812], ["O", 0.6122, 0.4582, 0.6631], ["Ta", 0.0269, 0.2719, 0.7831], ["O", 0.5313, 0.217, 0.8321], ["O", 0.1685, 0.3414, 0.6158], ["Ta", 0.0062, 0.255, 0.938], ["O", 0.9541, 0.4053, 0.8683], ["O", 0.1201, 0.1791, 0.9204], ["Ta", 0.6091, 0.4118, 0.8179], ["O", 0.4644, 0.4518, 0.6167], ["O", 0.6613, 0.8673, 0.6205], ["O", 0.3566, 0.5251, 0.7122], ["O", 0.5394, 0.8229, 0.6834], ["O", 0.827, 0.6508, 0.6228], ["O", 0.4, 0.944, 0.9108], ["Ta", 0.3443, 0.1012, 0.8425], ["B", 0.53, 0.6107, 0.8354], ["O", 0.1825, 0.9429, 0.9082], ["Ta", 0.3367, 0.1961, 0.709], ["B", 0.9543, 0.153, 0.6637], ["Ta", 0.666, 0.026, 0.6376], ["O", 0.6595, 0.6906, 0.9092], ["O", 0.8875, 0.1642, 0.9014], ["B", 0.2753, 0.7877, 0.6284], ["O", 0.474, 0.3915, 0.7155], ["O", 0.563, 0.4248, 0.859], ["B", 0.2163, 0.4054, 0.7137], ["O", 0.3618, 0.7391, 0.8751], ["O", 0.1869, 0.8529, 0.9635], ["O", 0.6112, 0.3031, 0.6171], ["O", 0.8571, 0.2228, 0.7617], ["O", 0.8279, 0.6882, 0.9594], ["O", 0.4183, 0.5239, 0.8871], ["O", 0.5097, 0.4736, 0.9628], ["Ta", 0.4801, 0.3215, 0.6369], ["O", 0.0583, 0.116, 0.6629], ["O", 0.0092, 0.4801, 0.6172], ["Ta", 0.1516, 0.0412, 0.6445], ["Ta", 0.2596, 0.2116, 0.7817], ["O", 0.122, 0.5808, 0.6692], ["B", 0.3271, 0.4733, 0.8641], ["Ta", 0.2461, 0.8089, 0.89], ["O", 0.0437, 0.4281, 0.9242], ["Ta", 0.9911, 0.2502, 0.8597], ["O", 0.706, 0.3938, 0.7853], ["O", 0.0038, 0.2954, 0.6624], ["O", 0.0214, 0.094, 0.864], ["O", 0.8886, 0.5461, 0.6794], ["O", 0.3147, 0.1553, 0.6175], ["O", 0.4699, 0.7424, 0.9247], ["B", 0.7743, 0.0752, 0.8847], ["O", 0.7789, 0.7467, 0.683], ["O", 0.7873, 0.1222, 0.8584], ["O", 0.1094, 0.4349, 0.7163], ["O", 0.2875, 0.6794, 0.6163], ["B", 0.0777, 0.557, 0.9359], ["O", 0.1886, 0.383, 0.8668], ["O", 0.5351, 0.374, 0.9217], ["O", 0.3138, 0.5365, 0.6586], ["Ta", 0.3436, 0.6947, 0.679], ["O", 0.5967, 0.7199, 0.8533], ["O", 0.3363, 0.1477, 0.9607], ["O", 0.4806, 0.1444, 0.7058]]}, "structure_after_r2scan": {"lattice_angstrom": [[9.567, 5.524, 0.0], [-9.567, 5.524, 0.0], [0.0, 0.0, 48.374]], "sites_fractional": [["Ga", 0.9994, 0.4982, 0.5797], ["Ga", 0.1687, 0.8316, 0.5799], ["Ga", 0.0011, 0.9985, 0.5794], ["Ga", 0.1658, 0.3326, 0.5783], ["Ga", 0.3282, 0.6674, 0.5786], ["Ga", 0.3306, 0.1647, 0.5788], ["Ga", 0.4971, 0.4988, 0.5791], ["Ga", 0.664, 0.8369, 0.583], ["Ga", 0.4997, 0.0016, 0.5786], ["Ga", 0.6626, 0.3292, 0.5793], ["Ga", 0.8335, 0.6652, 0.5835], ["Ga", 0.8319, 0.168, 0.5786], ["N", 0.1617, 0.6647, 0.5653], ["N", 0.3321, 0.0005, 0.5661], ["N", 0.1657, 0.1661, 0.5661], ["N", 0.333, 0.5023, 0.5664], ["N", 0.4985, 0.8318, 0.5667], ["N", 0.4972, 0.3323, 0.5659], ["N", 0.6678, 0.6693, 0.5694], ["N", 0.8337, 0.9987, 0.5675], ["N", 0.6662, 0.1681, 0.5652], ["N", 0.8307, 0.4992, 0.5683], ["N", 0.9986, 0.8288, 0.5679], ["N", 0.9991, 0.3322, 0.5659], ["Ga", 0.1658, 0.6665, 0.5259], ["Ga", 0.3332, 0.0, 0.5261], ["Ga", 0.1666, 0.1666, 0.526], ["Ga", 0.3335, 0.5007, 0.5262], ["Ga", 0.5004, 0.8331, 0.5266], ["Ga", 0.4996, 0.3329, 0.526], ["Ga", 0.6678, 0.6681, 0.5277], ["Ga", 0.8331, 0.9994, 0.5269], ["Ga", 0.6666, 0.1671, 0.5257], ["Ga", 0.8332, 0.5004, 0.5272], ["Ga", 0.9996, 0.8318, 0.5271], ["Ga", 0.9997, 0.3334, 0.526], ["N", 0.0, 0.5, 0.5131], ["N", 0.1667, 0.8333, 0.5131], ["N", 0.0, 0.0, 0.5131], ["N", 0.1667, 0.3333, 0.5131], ["N", 0.3333, 0.6667, 0.5131], ["N", 0.3333, 0.1667, 0.5131], ["N", 0.5, 0.5, 0.5131], ["N", 0.6667, 0.8333, 0.5131], ["N", 0.5, 0.0, 0.5131], ["N", 0.6667, 0.3333, 0.5131], ["N", 0.8333, 0.6667, 0.5131], ["N", 0.8333, 0.1667, 0.5131], ["Ga", 0.0, 0.5, 0.4726], ["Ga", 0.1667, 0.8333, 0.4726], ["Ga", 0.0, 0.0, 0.4726], ["Ga", 0.1667, 0.3333, 0.4726], ["Ga", 0.3333, 0.6667, 0.4726], ["Ga", 0.3333, 0.1667, 0.4726], ["Ga", 0.5, 0.5, 0.4726], ["Ga", 0.6667, 0.8333, 0.4726], ["Ga", 0.5, 0.0, 0.4726], ["Ga", 0.6667, 0.3333, 0.4726], ["Ga", 0.8333, 0.6667, 0.4726], ["Ga", 0.8333, 0.1667, 0.4726], ["N", 0.1667, 0.6667, 0.4594], ["N", 0.3333, 1.0, 0.4594], ["N", 0.1667, 0.1667, 0.4594], ["N", 0.3333, 0.5, 0.4594], ["N", 0.5, 0.8333, 0.4594], ["N", 0.5, 0.3333, 0.4594], ["N", 0.6667, 0.6667, 0.4594], ["N", 0.8333, 1.0, 0.4594], ["N", 0.6667, 0.1667, 0.4594], ["N", 0.8333, 0.5, 0.4594], ["N", 0.0, 0.8333, 0.4594], ["N", 1.0, 0.3333, 0.4594], ["Ga", 0.1667, 0.6667, 0.4189], ["Ga", 0.3333, 1.0, 0.4189], ["Ga", 0.1667, 0.1667, 0.4189], ["Ga", 0.3333, 0.5, 0.4189], ["Ga", 0.5, 0.8333, 0.4189], ["Ga", 0.5, 0.3333, 0.4189], ["Ga", 0.6667, 0.6667, 0.4189], ["Ga", 0.8333, 1.0, 0.4189], ["Ga", 0.6667, 0.1667, 0.4189], ["Ga", 0.8333, 0.5, 0.4189], ["Ga", 0.0, 0.8333, 0.4189], ["Ga", 1.0, 0.3333, 0.4189], ["N", 0.0, 0.5, 0.4057], ["N", 0.1667, 0.8333, 0.4057], ["N", 0.0, 0.0, 0.4057], ["N", 0.1667, 0.3333, 0.4057], ["N", 0.3333, 0.6667, 0.4057], ["N", 0.3333, 0.1667, 0.4057], ["N", 0.5, 0.5, 0.4057], ["N", 0.6667, 0.8333, 0.4057], ["N", 0.5, 0.0, 0.4057], ["N", 0.6667, 0.3333, 0.4057], ["N", 0.8333, 0.6667, 0.4057], ["N", 0.8333, 0.1667, 0.4057], ["Ga", 0.0, 0.5, 0.3653], ["Ga", 0.1667, 0.8333, 0.3653], ["Ga", 0.0, 0.0, 0.3653], ["Ga", 0.1667, 0.3333, 0.3653], ["Ga", 0.3333, 0.6667, 0.3653], ["Ga", 0.3333, 0.1667, 0.3653], ["Ga", 0.5, 0.5, 0.3653], ["Ga", 0.6667, 0.8333, 0.3653], ["Ga", 0.5, 0.0, 0.3653], ["Ga", 0.6667, 0.3333, 0.3653], ["Ga", 0.8333, 0.6667, 0.3653], ["Ga", 0.8333, 0.1667, 0.3653], ["N", 0.1667, 0.6667, 0.352], ["N", 0.3333, 1.0, 0.352], ["N", 0.1667, 0.1667, 0.352], ["N", 0.3333, 0.5, 0.352], ["N", 0.5, 0.8333, 0.352], ["N", 0.5, 0.3333, 0.352], ["N", 0.6667, 0.6667, 0.352], ["N", 0.8333, 1.0, 0.352], ["N", 0.6667, 0.1667, 0.352], ["N", 0.8333, 0.5, 0.352], ["N", 0.0, 0.8333, 0.352], ["N", 1.0, 0.3333, 0.352], ["H", 0.3333, 1.0, 0.3309], ["H", 0.1667, 0.1667, 0.3309], ["H", 0.3333, 0.5, 0.3309], ["H", 0.5, 0.8333, 0.3309], ["H", 0.6667, 0.6667, 0.3309], ["H", 0.6667, 0.1667, 0.3309], ["H", 0.8333, 0.5, 0.3309], ["H", 0.0, 0.8333, 0.3309], ["H", 1.0, 0.3333, 0.3309], ["Ga", 0.0076, 0.5055, 0.998], ["Ga", 0.1697, 0.8331, 0.0013], ["Ga", 0.9956, 0.9985, 0.9993], ["Ga", 0.1686, 0.3336, 0.0021], ["Ga", 0.3394, 0.6677, 0.0027], ["Ga", 0.3341, 0.165, 0.9995], ["Ga", 0.5005, 0.4953, 0.9997], ["Ga", 0.6646, 0.8318, 0.0012], ["Ga", 0.5016, 0.0016, 0.0019], ["Ga", 0.6652, 0.3344, 0.9997], ["Ga", 0.8347, 0.6664, 0.9991], ["Ga", 0.8361, 0.1705, 0.9997], ["N", 0.1714, 0.6678, 0.0137], ["N", 0.3341, 0.0007, 0.0145], ["N", 0.1647, 0.1617, 0.0126], ["N", 0.3366, 0.4976, 0.0141], ["N", 0.5048, 0.8374, 0.0149], ["N", 0.4977, 0.3296, 0.0142], ["N", 0.668, 0.6657, 0.0128], ["N", 0.8312, 0.0007, 0.013], ["N", 0.6704, 0.1705, 0.0128], ["N", 0.8378, 0.502, 0.0117], ["N", 0.0002, 0.8336, 0.0124], ["N", 0.0017, 0.3377, 0.0132], ["Ga", 0.1668, 0.6664, 0.0538], ["Ga", 0.3334, 0.0006, 0.0541], ["Ga", 0.1668, 0.1654, 0.0534], ["Ga", 0.3343, 0.4993, 0.0541], ["Ga", 0.501, 0.8344, 0.0546], ["Ga", 0.4993, 0.3325, 0.0538], ["Ga", 0.6667, 0.666, 0.0534], ["Ga", 0.833, 0.0004, 0.0535], ["Ga", 0.6675, 0.1677, 0.0534], ["Ga", 0.8343, 0.5004, 0.0528], ["Ga", 0.9998, 0.8335, 0.0533], ["Ga", 0.9999, 0.3345, 0.0535], ["N", 0.0, 0.5, 0.0669], ["N", 0.1667, 0.8333, 0.0669], ["N", 0.0, 0.0, 0.0669], ["N", 0.1667, 0.3333, 0.0669], ["N", 0.3333, 0.6667, 0.0669], ["N", 0.3333, 0.1667, 0.0669], ["N", 0.5, 0.5, 0.0669], ["N", 0.6667, 0.8333, 0.0669], ["N", 0.5, 0.0, 0.0669], ["N", 0.6667, 0.3333, 0.0669], ["N", 0.8333, 0.6667, 0.0669], ["N", 0.8333, 0.1667, 0.0669], ["Ga", 0.0, 0.5, 0.1074], ["Ga", 0.1667, 0.8333, 0.1074], ["Ga", 0.0, 0.0, 0.1074], ["Ga", 0.1667, 0.3333, 0.1074], ["Ga", 0.3333, 0.6667, 0.1074], ["Ga", 0.3333, 0.1667, 0.1074], ["Ga", 0.5, 0.5, 0.1074], ["Ga", 0.6667, 0.8333, 0.1074], ["Ga", 0.5, 0.0, 0.1074], ["Ga", 0.6667, 0.3333, 0.1074], ["Ga", 0.8333, 0.6667, 0.1074], ["Ga", 0.8333, 0.1667, 0.1074], ["N", 0.1667, 0.6667, 0.1206], ["N", 0.3333, 1.0, 0.1206], ["N", 0.1667, 0.1667, 0.1206], ["N", 0.3333, 0.5, 0.1206], ["N", 0.5, 0.8333, 0.1206], ["N", 0.5, 0.3333, 0.1206], ["N", 0.6667, 0.6667, 0.1206], ["N", 0.8333, 1.0, 0.1206], ["N", 0.6667, 0.1667, 0.1206], ["N", 0.8333, 0.5, 0.1206], ["N", 0.0, 0.8333, 0.1206], ["N", 1.0, 0.3333, 0.1206], ["Ga", 0.1667, 0.6667, 0.1611], ["Ga", 0.3333, 1.0, 0.1611], ["Ga", 0.1667, 0.1667, 0.1611], ["Ga", 0.3333, 0.5, 0.1611], ["Ga", 0.5, 0.8333, 0.1611], ["Ga", 0.5, 0.3333, 0.1611], ["Ga", 0.6667, 0.6667, 0.1611], ["Ga", 0.8333, 1.0, 0.1611], ["Ga", 0.6667, 0.1667, 0.1611], ["Ga", 0.8333, 0.5, 0.1611], ["Ga", 0.0, 0.8333, 0.1611], ["Ga", 1.0, 0.3333, 0.1611], ["N", 0.0, 0.5, 0.1743], ["N", 0.1667, 0.8333, 0.1743], ["N", 0.0, 0.0, 0.1743], ["N", 0.1667, 0.3333, 0.1743], ["N", 0.3333, 0.6667, 0.1743], ["N", 0.3333, 0.1667, 0.1743], ["N", 0.5, 0.5, 0.1743], ["N", 0.6667, 0.8333, 0.1743], ["N", 0.5, 0.0, 0.1743], ["N", 0.6667, 0.3333, 0.1743], ["N", 0.8333, 0.6667, 0.1743], ["N", 0.8333, 0.1667, 0.1743], ["Ga", 0.0, 0.5, 0.2148], ["Ga", 0.1667, 0.8333, 0.2148], ["Ga", 0.0, 0.0, 0.2148], ["Ga", 0.1667, 0.3333, 0.2148], ["Ga", 0.3333, 0.6667, 0.2148], ["Ga", 0.3333, 0.1667, 0.2148], ["Ga", 0.5, 0.5, 0.2148], ["Ga", 0.6667, 0.8333, 0.2148], ["Ga", 0.5, 0.0, 0.2148], ["Ga", 0.6667, 0.3333, 0.2148], ["Ga", 0.8333, 0.6667, 0.2148], ["Ga", 0.8333, 0.1667, 0.2148], ["N", 0.1667, 0.6667, 0.228], ["N", 0.3333, 1.0, 0.228], ["N", 0.1667, 0.1667, 0.228], ["N", 0.3333, 0.5, 0.228], ["N", 0.5, 0.8333, 0.228], ["N", 0.5, 0.3333, 0.228], ["N", 0.6667, 0.6667, 0.228], ["N", 0.8333, 1.0, 0.228], ["N", 0.6667, 0.1667, 0.228], ["N", 0.8333, 0.5, 0.228], ["N", 0.0, 0.8333, 0.228], ["N", 1.0, 0.3333, 0.228], ["H", 0.3333, 1.0, 0.2491], ["H", 0.1667, 0.1667, 0.2491], ["H", 0.3333, 0.5, 0.2491], ["H", 0.5, 0.8333, 0.2491], ["H", 0.6667, 0.6667, 0.2491], ["H", 0.6667, 0.1667, 0.2491], ["H", 0.8333, 0.5, 0.2491], ["H", 0.0, 0.8333, 0.2491], ["H", 1.0, 0.3333, 0.2491], ["B", 0.5639, 0.3913, 0.9514], ["Ta", 0.9285, 0.5457, 0.8681], ["O", 0.0365, 0.4651, 0.7862], ["O", 0.0821, 0.7781, 0.7091], ["B", 0.5005, 0.7333, 0.9514], ["Ta", 0.1367, 0.4569, 0.6393], ["O", 0.3339, 0.9322, 0.8562], ["O", 0.2783, 0.7236, 0.7108], ["O", 0.4842, 0.9934, 0.9644], ["Ta", 0.8792, 0.4018, 0.7659], ["O", 0.9317, 0.5078, 0.7342], ["Ta", 0.3377, 0.9897, 0.9449], ["O", 0.4485, 0.3245, 0.8021], ["O", 0.802, 0.5349, 0.8951], ["O", 0.6814, 0.944, 0.8922], ["O", 0.6265, 0.6522, 0.7157], ["O", 0.6251, 0.0366, 0.7112], ["O", 0.3876, 0.6722, 0.9671], ["Ta", 0.1149, 0.0485, 0.8947], ["O", 0.2923, 0.1518, 0.8705], ["B", 0.5721, 0.1014, 0.6939], ["O", 0.4041, 0.5117, 0.8384], ["O", 0.1532, 0.3159, 0.9648], ["O", 0.9381, 0.976, 0.9615], ["O", 0.7419, 0.8989, 0.7133], ["O", 0.5953, 0.1078, 0.6665], ["O", 0.9409, 0.8956, 0.9088], ["O", 0.3496, 0.2213, 0.6675], ["O", 0.8255, 0.0716, 0.6652], ["Ta", 0.8199, 0.8199, 0.9398], ["O", 0.0439, 0.9981, 0.6165], ["O", 0.3493, 0.8246, 0.6535], ["O", 0.5217, 0.0122, 0.6154], ["O", 0.156, 0.662, 0.9172], ["B", 0.6475, 0.9317, 0.7026], ["O", 0.8278, 0.5082, 0.8362], ["O", 0.6436, 0.3437, 0.9627], ["O", 0.215, 0.8433, 0.6168], ["O", 0.2536, 0.0656, 0.8107], ["Ta", 0.609, 0.4987, 0.8952], ["O", 0.1127, 0.8987, 0.6663], ["O", 0.2283, 0.2958, 0.7133], ["Ta", 0.0769, 0.6009, 0.7047], ["O", 0.8097, 0.1689, 0.616], ["O", 0.6442, 0.8028, 0.9608], ["Ta", 0.5455, 0.7534, 0.8876], ["O", 0.0821, 0.7236, 0.868], ["O", 0.012, 0.2654, 0.8223], ["O", 0.3369, 0.1782, 0.7511], ["O", 0.1976, 0.0269, 0.7073], ["Ta", 0.8076, 0.6239, 0.6604], ["B", 0.5014, 0.532, 0.7146], ["B", 0.7224, 0.7728, 0.7033], ["O", 0.2432, 0.3697, 0.7789], ["O", 0.6245, 0.5774, 0.8168], ["B", 0.1304, 0.8995, 0.695], ["O", 0.8634, 0.1877, 0.9617], ["O", 0.0453, 0.5578, 0.9614], ["O", 0.0675, 0.1177, 0.7827], ["O", 0.6286, 0.4716, 0.6634], ["Ta", 0.0489, 0.2763, 0.7844], ["O", 0.5571, 0.2152, 0.8336], ["O", 0.1744, 0.3455, 0.6161], ["Ta", 0.0158, 0.2473, 0.9385], ["O", 0.978, 0.4091, 0.8701], ["O", 0.1363, 0.1787, 0.9195], ["Ta", 0.6324, 0.4079, 0.8195], ["O", 0.4779, 0.463, 0.6169], ["O", 0.6647, 0.8708, 0.6204], ["O", 0.3811, 0.5436, 0.7118], ["O", 0.5585, 0.8355, 0.6827], ["O", 0.8385, 0.6594, 0.6226], ["O", 0.411, 0.9321, 0.9125], ["Ta", 0.3657, 0.0978, 0.842], ["B", 0.5473, 0.6042, 0.8354], ["O", 0.2039, 0.9468, 0.9082], ["Ta", 0.3564, 0.2131, 0.7097], ["B", 0.9606, 0.1684, 0.6643], ["Ta", 0.6717, 0.0306, 0.6373], ["O", 0.678, 0.6899, 0.9086], ["O", 0.8981, 0.1581, 0.9023], ["B", 0.2851, 0.7839, 0.6279], ["O", 0.4961, 0.4078, 0.7167], ["O", 0.5808, 0.4219, 0.8605], ["B", 0.2402, 0.4242, 0.7136], ["O", 0.3745, 0.7314, 0.8746], ["O", 0.1898, 0.8516, 0.9635], ["O", 0.6225, 0.3134, 0.6171], ["O", 0.8847, 0.2347, 0.7618], ["O", 0.8377, 0.6916, 0.9598], ["O", 0.4361, 0.5218, 0.8871], ["O", 0.5167, 0.4728, 0.9626], ["Ta", 0.4947, 0.3344, 0.6373], ["O", 0.065, 0.1315, 0.6642], ["O", 0.0154, 0.4853, 0.617], ["Ta", 0.1645, 0.065, 0.6455], ["Ta", 0.2782, 0.2098, 0.7834], ["O", 0.1413, 0.5951, 0.6688], ["B", 0.3453, 0.4687, 0.8642], ["Ta", 0.2638, 0.806, 0.8901], ["O", 0.0588, 0.4222, 0.925], ["Ta", 0.0074, 0.2511, 0.8608], ["O", 0.7309, 0.3966, 0.787], ["O", 0.0102, 0.3099, 0.6624], ["O", 0.0325, 0.0908, 0.864], ["O", 0.9081, 0.562, 0.6797], ["O", 0.3262, 0.1687, 0.618], ["O", 0.4827, 0.7318, 0.924], ["B", 0.7866, 0.0739, 0.885], ["O", 0.7997, 0.7649, 0.6816], ["O", 0.8015, 0.1269, 0.8592], ["O", 0.1332, 0.4528, 0.7156], ["O", 0.2911, 0.6702, 0.6161], ["B", 0.0887, 0.5515, 0.9359], ["O", 0.2067, 0.3782, 0.8671], ["O", 0.5384, 0.3644, 0.9223], ["O", 0.3254, 0.5395, 0.659], ["Ta", 0.3626, 0.7009, 0.6788], ["O", 0.6112, 0.7167, 0.8528], ["O", 0.3406, 0.1455, 0.9611], ["O", 0.497, 0.1586, 0.7057]]}, "definitions": "The barrier for holes is the channel's valence edge less the insulator's, and that for electrons is the insulator's conduction edge less the channel's. By our own rule, the glass's valence edge passes over one filled level for every 20 anions, which in oxides usually puts it 0.2 to 0.7 eV under the highest, and with nitrogen can put it further. Its conduction edge passes over up to as many empty levels that are spread over fewer than ten atoms.", "run_times": ["r²SCAN and HSE06 on the channel's crystal (4 atoms): 11 s on 16 vCPUs (Intel Xeon).", "melt, quench and vibrations of the glass with PET-MAD, 6 runs (105 atoms): 1,685 to 2,879 s each on 4 vCPUs (AMD EPYC).", "r²SCAN relaxation of the glass in the DFT code, 6 runs (105 atoms): 260 to 585 s each on 16 vCPUs (AMD EPYC, Intel Xeon).", "levels of the glass in the DFT code, once with HSE06 and twice with dielectric-dependent PBE0, 6 runs (105 atoms): 234 to 442 s each on 16 vCPUs (AMD EPYC).", "melt and quench of the insulator on the channel with PET-MAD, 10 runs (289 atoms): 1,073 to 2,829 s each on 16 vCPUs (AMD EPYC).", "r²SCAN relaxation of the stack in the DFT code, 10 runs (379 atoms): 399 to 1,806 s each on 16 vCPUs (AMD EPYC, Intel Xeon)."]}